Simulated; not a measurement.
{"formula": "Sr2Ru3O10", "space_group": "P-1", "property": "relaxed structure and formation energy", "method": {"name": "r²SCAN", "program": "dft", "known_error": "On oxides and halides in our tests, it missed measured formation enthalpies by 0.07 eV per atom and volumes by 1% on average. Its competing phases and elements may have used any of our builds. Put on one zero, their energies agreed within 0.13 meV per atom in nine of ten, but about one magnetic run in fifty ended in another state."}, "notes": ["A learned potential took the relaxation's first steps, and DFT finished it. No distortion of lower symmetry was looked for, except any that an order of spins or orbitals brings, so the crystal may be unstable against one.", "The hull is built from a list of measured and predicted phases of these elements, in the same method. Most of those were relaxed by a learned potential and then loosely by DFT, which in a few left the potential's cell as it was.", "In our tests the cohesive energies of 22 transition metals missed by 0.4 eV per atom on average, and a compound carries its elements' errors in proportion.", "A label such as Sr1 counts that element's sites, in the structure's order.", "The formation energy is relative to fcc Sr (ferromagnetic in r²SCAN, unlike the real metal; the moments lower that metal by about 8 meV per Sr atom), hcp Ru and O₂ molecules.", "The calculation leaves out spin–orbit coupling, which is strong on Ru, and can change or remove the moments, and with them the order and any gap.", "r²SCAN can choose the wrong magnetic order, or give one to a crystal that really has none."], "caution": "Some of these results are doubtful; see the notes after them.", "values": {"formation_energy_eV_per_atom": -1.676, "energy_above_hull_meV_per_atom": 47, "cohesive_energy_eV_per_atom": 5.07, "band_gap_eV": 0.09, "gap_is_direct": false, "least_direct_gap_eV": 0.2, "density_g_per_cm3": 5.75, "volume_Å3_per_atom": 12.29, "magnetic_order": "antiferromagnetic", "kind_of_order_is_decided_in_this_method": true, "net_moment_μB_per_formula_unit": 0.0, "dimensions_of_bonding": 3, "is_polar": false, "nearest_neighbours_Å": {"Ru–O": 1.77, "Sr–O": 2.5}, "neighbours": {"Sr1": "12 O at 2.61 to 3.00 Å [SrO₁₂ cuboctahedron]", "Sr2": "12 O at 2.50 to 3.15 Å [1 more O at 3.27 Å]", "Ru1 and Ru2": "6 O at 1.82 to 2.02 Å [RuO₆ octahedron, uneven bonds, angles 77 to 96°]", "Ru3": "6 O at 1.77 to 2.07 Å [RuO₆ octahedron, uneven bonds, angles 75 to 105°]", "O1 and O2": "2 Ru at 1.91 to 1.93 Å (180° apart) and 4 Sr at 2.97 to 3.04 Å", "O3": "2 Ru at 1.92 and 1.93 Å (103° apart) and 1 Sr at 2.70 Å", "O4": "1 Ru at 1.77 Å and 3 Sr (1 at 2.50 and 2 at 2.84 Å)", "O5 and O8": "2 Ru at 1.91 to 1.95 Å (130 to 133° apart) and 2 Sr at 2.61 to 2.74 Å", "O6": "1 Ru at 1.82 Å and 4 Sr at 2.81 to 3.00 Å", "O7": "2 Ru at 1.93 and 2.07 Å (105° apart) and 2 Sr at 2.64 and 2.70 Å", "O9": "2 Ru at 1.88 and 2.02 Å (176° apart) and 3 Sr (1 at 2.86, 1 at 2.90 and 1 at 2.92 Å)", "O10": "1 Ru at 1.78 Å and 3 Sr (1 at 2.56, 1 at 2.61 and 1 at 3.15 Å)", "O11": "3 Ru (1 at 1.96, 1 at 1.97 and 1 at 2.04 Å)"}, "shortest_distances_of_other_pairs_Å": {"Ru–Ru": 2.69, "Sr–Ru": 3.35}, "lowest_mixture_of_other_formulas": [{"formula": "SrRu2O6", "space_group": "P-31m", "share_of_atoms": 0.6, "formation_energy_eV_per_atom": -1.666, "structure_is_from": "the Materials Project"}, {"formula": "SrRuO4", "space_group": "I4_1/a", "share_of_atoms": 0.4, "formation_energy_eV_per_atom": -1.81, "structure_is_from": "our own calculations"}], "energy_above_that_mixture_meV_per_atom": 47}, "structure": {"cell": {"a": 5.69, "b": 7.698, "c": 9.467, "alpha": 69.17, "beta": 73.08, "gamma": 89.65}, "sites": [["Sr", "2i", 0.1117, 0.7286, 0.2799], ["Sr", "2i", 0.2124, 0.3031, 0.0789], ["Ru", "2i", 0.2641, 0.0022, 0.4993], ["Ru", "2i", 0.3165, 0.9743, 0.8676], ["Ru", "2i", 0.4098, 0.5181, 0.6687], ["O", "1a", 0, 0, 0], ["O", "1d", 0.5, 0, 0], ["O", "2i", 0.0139, 0.1659, 0.4668], ["O", "2i", 0.1217, 0.5369, 0.7961], ["O", "2i", 0.1485, 0.9702, 0.721], ["O", "2i", 0.2798, 0.721, 0.9685], ["O", "2i", 0.2841, 0.5067, 0.5036], ["O", "2i", 0.36, 0.0271, 0.2772], ["O", "2i", 0.3601, 0.2571, 0.7726], ["O", "2i", 0.3705, 0.4599, 0.2363], ["O", "2i", 0.4774, 0.8, 0.5481]], "relaxed_in": "r²SCAN", "before_relaxation": {"source": "a calculated one from the Alexandria database", "space_group": "C2/m", "cell": {"a": 18.353, "b": 5.764, "c": 7.75, "beta": 112.68}, "sites": [["Sr", "4i", 0.1057, 0, 0.7233], ["Sr", "4i", 0.2093, 0, 0.3128], ["Ru", "4g", 0, 0.2663, 0], ["Ru", "4i", 0.3156, 0, 0.9716], ["Ru", "4i", 0.4158, 0, 0.5144], ["O", "4e", 0.25, 0.25, 0], ["O", "4h", 0, 0.2821, 0.5], ["O", "4i", 0.018, 0, 0.1672], ["O", "4i", 0.2654, 0, 0.7175], ["O", "4i", 0.367, 0, 0.2512], ["O", "4i", 0.4724, 0, 0.7939], ["O", "8j", 0.1114, 0.2574, 0.0275], ["O", "8j", 0.1453, 0.2549, 0.472]]}}, "notes_on_the_results": {"notes": ["The crystal's relaxation began in space group C2/m with 30 atoms in the primitive cell, and didn't keep that symmetry.", "Through its 12 O, Sr1 shares faces with 4 Sr and 5 Ru, edges with 1 Sr and 2 Ru, and corners with 4 Sr and 2 Ru. Through its 12 O, Sr2 shares faces with 6 Sr and 4 Ru, and corners with 4 Sr and 5 Ru. Through its 6 O, Ru1 shares edges with 2 Sr and 2 Ru, and corners with 2 Sr and 4 Ru (Ru–O–Ru 130 to 137°). Through its 6 O, Ru2 shares faces with 6 Sr, and corners with 1 Sr and 5 Ru (Ru–O–Ru 130 to 180°). Through its 6 O, Ru3 shares faces with 3 Sr, an edge with 1 Ru, and corners with 4 Sr and 3 Ru (Ru–O–Ru 134 to 176°).", "Another structure of this formula, one from the Materials Project in space group C2/m, lies 36 meV per atom above the crystal.", "The band gap is indirect, from a point near k = (0.18, 0.01, −0.18) to the zone-boundary point k = (0, 0.5, 0.5). The least direct gap lies at a point near k = (−0.03, 0.01, 0.32). Here k is in the reciprocal axes of the conventional cell.", "Without a U, the gap in r²SCAN of a compound with moments on an open d shell can be several times too narrow."]}, "run_times": {"relaxation_and_ground_state": ["The learned potential PET-MAD, first guess at the structure, which DFT may not use (30 atoms): 15 s on 4 vCPUs (AMD EPYC).", "r²SCAN single point, 3 runs (spin-polarised): from 64 s (30 atoms, 72 k-points, light settings) to 7.8 min (60 atoms, 40 k-points, light settings) on 16 vCPUs (AMD EPYC), summing to 12 min.", "r²SCAN relaxation, 10 runs (spin-polarised): from 1.7 min (30 atoms, 120 k-points, 9 steps) to 9.3 min (30 atoms, 120 k-points, 19 steps) on 16 vCPUs (AMD EPYC), summing to 37 min.", "r²SCAN single point, 51 runs: from 11 s (30 atoms, 72 k-points, light settings) to 5.0 min (30 atoms, 324 k-points, spin-polarised) on 16 vCPUs, summing to 44 min.", "r²SCAN single point with band energies, 3 runs (30 atoms, 324 k-points, spin-polarised): from 4.4 min (bands at 75 k-points) to 5.5 min (bands at 30 k-points) on 16 vCPUs (AMD EPYC), summing to 15 min.", "Together these used 29 vCPU-hours."]}}